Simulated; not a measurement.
{"formula": "Ba2ScPaS6", "space_group": "P2_1/c", "property": "Bader charges", "method": {"name": "r²SCAN+rVV10, with Bader's analysis of the density", "program": "our DFT code", "known_error": "In our tests on over 100 crystals, our DFT code's and VASP's mean charges of an element differed by 0.01 e in the median, and by about 0.3 e at most, in perchlorates, where our DFT code's match a calculation with all the electrons."}, "notes": ["A Bader charge is not an oxidation state: in a salt it's usually smaller, and in an alloy it also counts how the atoms share the space.", "Our own script averages the atoms' charges, and gives any maximum of the density on a bond between two like atoms of a non-metal or metalloid to those atoms.", "The values leave out spin–orbit coupling.", "The remaining notes are on the crystal's structure and ground state.", "Few compounds of Pa have been made, so a missing competing phase is likelier than usual.", "The gap in r²SCAN+rVV10 is typically 20 to 30% too narrow, by our tests.", "With spin–orbit coupling a gap in r²SCAN+rVV10 is usually too narrow, so it needn't be nearer the real one than the gap without."], "structure": {"cell": {"a": 7.108, "b": 7.229, "c": 12.364, "beta": 124.91}, "sites": [["Ba", "4e", 0.2375, 0.0499, 0.7491], ["Sc", "2a", 0, 0, 0], ["Pa", "2d", 0.5, 0, 0.5], ["S", "4e", 0.1688, 0.2113, 0.4633], ["S", "4e", 0.2521, 0.7061, 0.4633], ["S", "4e", 0.3173, 0.0095, 0.2469]], "relaxed_in": "r²SCAN+rVV10", "starting_structure": "a calculated one from the Alexandria database"}, "values": {"mean_charges_e": {"Ba": 1.53, "Sc": 1.88, "Pa": 2.34, "S": -1.21}, "mean_basin_volumes_Å3": {"Ba": 26.9, "Sc": 10.0, "Pa": 18.2, "S": 29.7}}, "ground_state": {"method": "r²SCAN+rVV10", "program": "our DFT code", "energy_above_hull_meV_per_atom": 0, "magnetic_order": "none"}, "run_times": {"this_property": ["Our DFT code, r²SCAN+rVV10 single point with Bader charges (20 atoms, 72 k-points): 40 s on 16 vCPUs (Intel Xeon)."]}}